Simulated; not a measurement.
{"material": "amorphous Ti₀.₉Ta₀.₁O₂.₀₅ on monolayer MoSe₂", "family": "amorphous insulators on monolayer channels", "design": {"channel": "MoSe2", "host": "Ti", "guest": "Ta", "share": 0.1, "nitrogen": 0}, "what": "one periodic stack of amorphous Ti₀.₉Ta₀.₁O₂.₀₅ and monolayer MoSe₂, with two interfaces", "formula": "Mo12Ta4Ti36H8O86Se24", "method": "A stack is periodic, with one perfect trigonal prismatic sheet of 12 formula units between the two faces of a film of the insulator. The film was melted and quenched alone by the learned potential PET-MAD, with every mass set to 25 u, and four hydrogens on each face, which extra anions balance (two H₂O in an oxide). Restraints kept it within 21 Å, the anions apart, and each hydrogen on an anion near its face. That potential, with D3's dispersion, laid the sheet on the film and set the stack's height. Then r²SCAN+rVV10 relaxed its atoms for up to about eight steps at Γ, and r²SCAN at one other k-point lined up the sheet and the film's middle by the potentials at their atoms. The insulator's edges are medians over 6 cells of the glass alone, which PET-MAD quenched and r²SCAN relaxed. They are from PBE0 with 1/ε∞ of exact exchange, in one snapshot of PET-MAD's zero-point and 300 K vibrations. The sheet is cut from the 2H crystal, as r²SCAN+rVV10 relaxes that. Its edges are the free sheet's in HSE06, each moved as spin–orbit coupling moves r²SCAN's. The code is our DFT code, but for the crystal, the spin–orbit shifts and the glass's ε∞, which are VASP's.", "check_against_measurements": {"summary": "This method failed its check, against 20 barriers for holes by photoemission on MoS₂ and WS₂ of one or more layers. A change of insulator was 1.31 eV off (root mean square), where 0.5 was allowed and predicting no change gives 1.28. The values were 1.0 eV off, and the worst, one each of TiO₂ and ZnO, 2.5 eV. Three changes of channel on silica were 0.95 eV off, against 0.57. Six conduction edges by internal photoemission were from 0.4 eV too low to 1.4 eV too high. These figures are from before hydrogen was tethered to the anions in the melt. The channel's gap, which the barrier for electrons subtracts, is unchecked, as are the density, the permittivity and the bonds.", "properties": {}}, "caveats": ["The barriers rest on the dipoles of the film's faces, which the potential and the assumed amount of hydrogen set, and the standard errors leave that out. The potential feels no long-range field, and nothing keeps a film unpolarised. So a stack's barriers are for the film's middle, between faces whose own can differ by 2 eV. An insulator that is grown on a sheet may meet it quite differently, and its screening of the sheet's gap isn't included.", "A stack has a gap if r²SCAN gives it over 0.3 eV at its one k-point. The others are averaged in, and the mean is unsound if they are the majority.", "By our own rule, a cell is partly crystallised if its cations' strongest Bragg peak is over half a perfect crystal's. Glassy ones have 0.15 to 0.4 of it, and some lie between.", "The hybrid's gaps of these glasses can miss those of real films by about 2 eV either way. Silica's is 9.9 eV against a measured 8.9 (Afanas'ev and Stesmans, 2000).", "The quick quench leaves defects in some films, such as molecules of water, or silicon with under four anions."], "this_stack": {"electron_barrier_ev": 0.05, "hole_barrier_ev": 2.808, "r2scan_gap_at_one_k_point_ev": 1.345}, "mean_of_all_stacks": {"electron_barrier_ev": 0.052, "hole_barrier_ev": 2.803, "percent_with_a_gap": 100.0}, "partly_crystallised": false, "strongest_bragg_peak_of_the_cations": 0.225, "closest_pair_across_without_hydrogen": {"atoms": "Se–O", "angstrom": 2.99}, "hydrogens_on_no_anion": 0, "oxygens_with_two_or_more_hydrogens": 2, "quench_ps": 15.0, "structure_from_learned_potential": {"lattice_angstrom": [[11.46, 0.0, 0.0], [-5.73, 9.924, 0.0], [0.0, 0.0, 23.463]], "sites_fractional": [["Mo", 0.1676, 0.6838, 0.0754], ["Se", 0.8352, 0.3518, 0.004], ["Se", 0.8333, 0.3501, 0.1452], ["Mo", 0.3339, 0.0174, 0.075], ["Se", 0.001, 0.684, 0.0048], ["Se", 0.0004, 0.6838, 0.1458], ["Mo", 0.1677, 0.1831, 0.0751], ["Se", 0.8339, 0.849, 0.0043], ["Se", 0.834, 0.8509, 0.1458], ["Mo", 0.3345, 0.516, 0.0753], ["Se", 0.0011, 0.1832, 0.0046], ["Se", 0.0005, 0.1829, 0.1455], ["Mo", 0.5002, 0.8497, 0.0746], ["Se", 0.1687, 0.517, 0.0054], ["Se", 0.1673, 0.5164, 0.1458], ["Mo", 0.4998, 0.3497, 0.0754], ["Se", 0.167, 0.0163, 0.0044], ["Se", 0.1676, 0.017, 0.1457], ["Mo", 0.6667, 0.6836, 0.0754], ["Se", 0.3341, 0.3499, 0.0044], ["Se", 0.3336, 0.3493, 0.1459], ["Mo", 0.8345, 0.0163, 0.0746], ["Se", 0.5003, 0.6829, 0.0043], ["Se", 0.4996, 0.6831, 0.1452], ["Mo", 0.6669, 0.185, 0.0738], ["Se", 0.3334, 0.8505, 0.0046], ["Se", 0.3347, 0.851, 0.1456], ["Mo", 0.8335, 0.5174, 0.0751], ["Se", 0.4996, 0.1839, 0.0036], ["Se", 0.5007, 0.1836, 0.1454], ["Mo", 0.0008, 0.8506, 0.0753], ["Se", 0.6653, 0.5169, 0.0059], ["Se", 0.6669, 0.5169, 0.146], ["Mo", 0.0009, 0.3499, 0.075], ["Se", 0.6673, 0.0167, 0.0041], ["Se", 0.668, 0.0195, 0.1433], ["O", 0.2023, 0.1992, 0.5941], ["O", 0.0219, 0.4746, 0.6717], ["O", 0.4941, 0.9398, 0.7763], ["Ti", 0.538, 0.8616, 0.5741], ["O", 0.5611, 0.9136, 0.6506], ["Ti", 0.0144, 0.2156, 0.7828], ["O", 0.8812, 0.041, 0.7848], ["O", 0.156, 0.7623, 0.3821], ["O", 0.4539, 0.2961, 0.4154], ["Ti", 0.4161, 0.372, 0.6905], ["O", 0.0226, 0.765, 0.5175], ["O", 0.0648, 0.5177, 0.8839], ["O", 0.7003, 0.2928, 0.3796], ["O", 0.8903, 0.7459, 0.6276], ["O", 0.7938, 0.804, 0.5255], ["O", 0.3843, 0.8608, 0.5578], ["Ti", 0.2718, 0.5919, 0.4631], ["O", 0.955, 0.4526, 0.5616], ["Ti", 0.5793, 0.3626, 0.5484], ["Ti", 0.3447, 0.1234, 0.4543], ["Ta", 0.5286, 0.2375, 0.3438], ["Ti", 0.2798, 0.3713, 0.5535], ["Ti", 0.4782, 0.9778, 0.6945], ["O", 0.5751, 0.1467, 0.2868], ["Ti", 0.8644, 0.7102, 0.5549], ["O", 0.3694, 0.4788, 0.7363], ["O", 0.4834, 0.3222, 0.6239], ["Ti", 0.9351, 0.4558, 0.7451], ["O", 0.5831, 0.1544, 0.7321], ["O", 0.0594, 0.0837, 0.3015], ["Ti", 0.7763, 0.7181, 0.3735], ["Ti", 0.0054, 0.1561, 0.6102], ["O", 0.3519, 0.4438, 0.6342], ["O", 0.9096, 0.5395, 0.4367], ["O", 0.9818, 0.0193, 0.6577], ["Ta", 0.5967, 0.9947, 0.3042], ["O", 0.1703, 0.2869, 0.4926], ["O", 0.1197, 0.3667, 0.6034], ["O", 0.5772, 0.6509, 0.3478], ["O", 0.7924, 0.0963, 0.3035], ["O", 0.6698, 0.9822, 0.5273], ["Ti", 0.9055, 0.0585, 0.3443], ["O", 0.2969, 0.8583, 0.7007], ["O", 0.1631, 0.1928, 0.8062], ["Ti", 0.7767, 0.8587, 0.8], ["O", 0.8884, 0.059, 0.4296], ["O", 0.6526, 0.3171, 0.4929], ["O", 0.0954, 0.2877, 0.7147], ["O", 0.0606, 0.239, 0.3709], ["O", 0.0413, 0.2826, 0.8675], ["O", 0.1262, 0.7044, 0.6065], ["Ti", 0.3197, 0.1297, 0.6061], ["O", 0.1386, 0.5897, 0.7608], ["Ti", 0.1336, 0.5551, 0.5751], ["O", 0.262, 0.9327, 0.4713], ["O", 0.3816, 0.77, 0.4306], ["O", 0.3438, 0.167, 0.3112], ["O", 0.9389, 0.0744, 0.5443], ["Ti", 0.5276, 0.8855, 0.844], ["O", 0.8648, 0.552, 0.7893], ["O", 0.7868, 0.3698, 0.6965], ["O", 0.5369, 0.7089, 0.5521], ["O", 0.4562, 0.0971, 0.645], ["O", 0.3979, 0.8956, 0.3214], ["O", 0.1378, 0.4614, 0.4279], ["O", 0.5719, 0.4143, 0.3237], ["Ti", 0.5959, 0.6283, 0.4994], ["O", 0.437, 0.0768, 0.4001], ["Ti", 0.1591, 0.6973, 0.6846], ["O", 0.798, 0.5229, 0.8995], ["O", 0.0727, 0.9332, 0.7563], ["O", 0.3973, 0.1801, 0.5317], ["Ti", 0.211, 0.4476, 0.6738], ["O", 0.2742, 0.5339, 0.5367], ["Ti", 0.0356, 0.27, 0.4444], ["Ti", 0.5278, 0.1242, 0.8106], ["O", 0.3631, 0.7772, 0.8745], ["Ti", 0.9907, 0.7508, 0.7934], ["O", 0.1975, 0.107, 0.4161], ["Ti", 0.219, 0.839, 0.5427], ["Ti", 0.0281, 0.7151, 0.4394], ["O", 0.7053, 0.912, 0.8709], ["O", 0.5621, 0.512, 0.8353], ["Ti", 0.8013, 0.9629, 0.4937], ["Ti", 0.5269, 0.749, 0.3945], ["O", 0.2993, 0.1877, 0.701], ["Ti", 0.4549, 0.5683, 0.8028], ["O", 0.356, 0.0935, 0.8098], ["Ti", 0.4982, 0.4714, 0.3827], ["O", 0.1676, 0.6599, 0.5041], ["O", 0.8668, 0.1953, 0.6276], ["O", 0.3466, 0.6314, 0.3325], ["O", 0.572, 0.3984, 0.7219], ["O", 0.6555, 0.5674, 0.4312], ["O", 0.5765, 0.8621, 0.2507], ["Ti", 0.2231, 0.0987, 0.7697], ["Ta", 0.1982, 0.6365, 0.8398], ["O", 0.6903, 0.3188, 0.6017], ["O", 0.8867, 0.2788, 0.4645], ["Ta", 0.212, 0.1955, 0.3457], ["O", 0.3057, 0.5434, 0.8379], ["Ti", 0.7036, 0.477, 0.8338], ["Ti", 0.6011, 0.2809, 0.6753], ["O", 0.4581, 0.4375, 0.5262], ["O", 0.7007, 0.5519, 0.5448], ["O", 0.5736, 0.7525, 0.7984], ["O", 0.5662, 0.0488, 0.872], ["O", 0.8672, 0.7849, 0.8331], ["O", 0.1228, 0.7624, 0.835], ["O", 0.9302, 0.787, 0.4169], ["O", 0.2639, 0.6191, 0.6507], ["Ti", 0.3311, 0.8802, 0.3917], ["Ti", 0.9479, 0.8607, 0.6875], ["O", 0.2055, 0.9583, 0.5927], ["Ti", 0.7934, 0.3603, 0.4447], ["O", 0.0158, 0.7181, 0.7142], ["O", 0.7975, 0.801, 0.7282], ["O", 0.6067, 0.9324, 0.3761], ["O", 0.3231, 0.3881, 0.3487], ["O", 0.8186, 0.8791, 0.3393], ["O", 0.9246, 0.3196, 0.7828], ["O", 0.4346, 0.5782, 0.4422], ["O", 0.6631, 0.7945, 0.4458], ["O", 0.6339, 0.3009, 0.8307], ["Ti", 0.8651, 0.3492, 0.624], ["O", 0.8131, 0.6319, 0.3195], ["H", 0.2673, 0.6402, 0.3311], ["H", 0.6407, 0.831, 0.2495], ["H", 0.7374, 0.5438, 0.3095], ["H", 0.3175, 0.5348, 0.3327], ["H", 0.881, 0.5192, 0.8993], ["H", 0.0414, 0.369, 0.876], ["H", 0.1237, 0.2916, 0.8827], ["H", 0.7636, 0.9981, 0.8884]]}, "structure_after_r2scan": {"lattice_angstrom": [[11.46, 0.0, 0.0], [-5.73, 9.924, 0.0], [0.0, 0.0, 23.463]], "sites_fractional": [["Mo", 0.1027, 0.6661, 0.0897], ["Se", 0.7697, 0.3334, 0.0184], ["Se", 0.7685, 0.3335, 0.1603], ["Mo", 0.2694, 0.9995, 0.0888], ["Se", 0.9371, 0.6666, 0.0187], ["Se", 0.9359, 0.6664, 0.1603], ["Mo", 0.1021, 0.1652, 0.0892], ["Se", 0.7689, 0.8328, 0.0185], ["Se", 0.7709, 0.8321, 0.1597], ["Mo", 0.2684, 0.4985, 0.0893], ["Se", 0.9349, 0.1654, 0.0187], ["Se", 0.9365, 0.1658, 0.1606], ["Mo", 0.4345, 0.8315, 0.0895], ["Se", 0.1017, 0.4986, 0.0192], ["Se", 0.1022, 0.4989, 0.1606], ["Mo", 0.4356, 0.3328, 0.0891], ["Se", 0.1026, 0.9994, 0.0179], ["Se", 0.1033, 0.9991, 0.16], ["Mo", 0.6018, 0.6659, 0.0894], ["Se", 0.2684, 0.3323, 0.0183], ["Se", 0.2686, 0.3316, 0.1602], ["Mo", 0.7692, 0.9992, 0.0899], ["Se", 0.4349, 0.6655, 0.0183], ["Se", 0.4341, 0.664, 0.1601], ["Mo", 0.602, 0.1677, 0.0889], ["Se", 0.2689, 0.8318, 0.0183], ["Se", 0.2688, 0.8333, 0.1604], ["Mo", 0.7692, 0.5001, 0.0892], ["Se", 0.4357, 0.1667, 0.0178], ["Se", 0.4352, 0.1664, 0.1598], ["Mo", 0.9367, 0.833, 0.089], ["Se", 0.6021, 0.4998, 0.0184], ["Se", 0.602, 0.4994, 0.1603], ["Mo", 0.9352, 0.3321, 0.0898], ["Se", 0.602, 0.9989, 0.019], ["Se", 0.6013, 0.0018, 0.1593], ["O", 0.2174, 0.2041, 0.5888], ["O", 0.0399, 0.4788, 0.6682], ["O", 0.5108, 0.9427, 0.7717], ["Ti", 0.5568, 0.8677, 0.5695], ["O", 0.5798, 0.9178, 0.6464], ["Ti", 0.035, 0.223, 0.7793], ["O", 0.9022, 0.0494, 0.7801], ["O", 0.1744, 0.7725, 0.3792], ["O", 0.4673, 0.2991, 0.4112], ["Ti", 0.4324, 0.3762, 0.6852], ["O", 0.0394, 0.7694, 0.5144], ["O", 0.094, 0.525, 0.8817], ["O", 0.7163, 0.2981, 0.3752], ["O", 0.9028, 0.7472, 0.6239], ["O", 0.8088, 0.8057, 0.5204], ["O", 0.4013, 0.8644, 0.5549], ["Ti", 0.2893, 0.6002, 0.4577], ["O", 0.9732, 0.4561, 0.5573], ["Ti", 0.5951, 0.365, 0.5442], ["Ti", 0.363, 0.1294, 0.4504], ["Ta", 0.5445, 0.2367, 0.3384], ["Ti", 0.2953, 0.3766, 0.5486], ["Ti", 0.4966, 0.9817, 0.6903], ["O", 0.59, 0.1463, 0.2829], ["Ti", 0.8797, 0.7133, 0.5509], ["O", 0.389, 0.4872, 0.7296], ["O", 0.5019, 0.3284, 0.6194], ["Ti", 0.9531, 0.4648, 0.7425], ["O", 0.6103, 0.1584, 0.7263], ["O", 0.077, 0.0829, 0.2996], ["Ti", 0.7919, 0.7219, 0.3716], ["Ti", 0.023, 0.1594, 0.6067], ["O", 0.368, 0.4475, 0.6283], ["O", 0.926, 0.5448, 0.4344], ["O", 0.0005, 0.023, 0.6543], ["Ta", 0.6177, 0.9941, 0.2968], ["O", 0.1837, 0.2901, 0.4881], ["O", 0.1374, 0.3723, 0.5989], ["O", 0.595, 0.6535, 0.3438], ["O", 0.8108, 0.1001, 0.2996], ["O", 0.6856, 0.9871, 0.5211], ["Ti", 0.9236, 0.0611, 0.3406], ["O", 0.3135, 0.8648, 0.6964], ["O", 0.1841, 0.1992, 0.8], ["Ti", 0.7965, 0.8676, 0.7977], ["O", 0.9057, 0.062, 0.4252], ["O", 0.6672, 0.3188, 0.4879], ["O", 0.1139, 0.2934, 0.7101], ["O", 0.0792, 0.243, 0.3667], ["O", 0.06, 0.2866, 0.864], ["O", 0.1424, 0.7087, 0.6028], ["Ti", 0.3344, 0.1345, 0.6036], ["O", 0.1553, 0.5971, 0.7571], ["Ti", 0.1508, 0.5601, 0.571], ["O", 0.281, 0.9401, 0.4695], ["O", 0.4037, 0.781, 0.4279], ["O", 0.3593, 0.1688, 0.3069], ["O", 0.9524, 0.0751, 0.5417], ["Ti", 0.5461, 0.8934, 0.8408], ["O", 0.883, 0.5592, 0.7901], ["O", 0.8064, 0.3822, 0.6921], ["O", 0.5535, 0.7152, 0.5469], ["O", 0.4732, 0.1037, 0.6419], ["O", 0.4133, 0.892, 0.3134], ["O", 0.1516, 0.4676, 0.4238], ["O", 0.5862, 0.4149, 0.3188], ["Ti", 0.6114, 0.63, 0.4945], ["O", 0.4517, 0.0788, 0.3948], ["Ti", 0.1754, 0.7032, 0.6809], ["O", 0.7854, 0.5221, 0.9036], ["O", 0.0925, 0.9376, 0.7515], ["O", 0.4146, 0.1864, 0.5285], ["Ti", 0.2288, 0.4529, 0.6696], ["O", 0.2902, 0.5399, 0.5316], ["Ti", 0.0534, 0.2795, 0.4392], ["Ti", 0.5499, 0.1314, 0.8044], ["O", 0.3829, 0.7867, 0.8722], ["Ti", 0.007, 0.7567, 0.7913], ["O", 0.2132, 0.107, 0.4124], ["Ti", 0.2372, 0.8459, 0.5386], ["Ti", 0.0457, 0.721, 0.4361], ["O", 0.7245, 0.9222, 0.8674], ["O", 0.5769, 0.515, 0.8278], ["Ti", 0.8181, 0.9666, 0.4889], ["Ti", 0.5445, 0.7554, 0.3894], ["O", 0.312, 0.1913, 0.6936], ["Ti", 0.4757, 0.5783, 0.7962], ["O", 0.3787, 0.1019, 0.8015], ["Ti", 0.5133, 0.4731, 0.3756], ["O", 0.1856, 0.6679, 0.4995], ["O", 0.8856, 0.201, 0.6251], ["O", 0.358, 0.6383, 0.3346], ["O", 0.5844, 0.3959, 0.7181], ["O", 0.67, 0.5705, 0.4278], ["O", 0.6011, 0.8396, 0.2591], ["Ti", 0.2416, 0.1033, 0.7636], ["Ta", 0.2192, 0.6464, 0.8367], ["O", 0.708, 0.3231, 0.5972], ["O", 0.8993, 0.28, 0.4592], ["Ta", 0.23, 0.1988, 0.3426], ["O", 0.3278, 0.5543, 0.8305], ["Ti", 0.7185, 0.4818, 0.833], ["Ti", 0.6199, 0.2854, 0.6707], ["O", 0.4743, 0.4429, 0.5212], ["O", 0.7159, 0.5545, 0.5405], ["O", 0.5958, 0.7623, 0.794], ["O", 0.5862, 0.0581, 0.8664], ["O", 0.889, 0.7972, 0.8315], ["O", 0.1411, 0.7699, 0.8314], ["O", 0.946, 0.7926, 0.4153], ["O", 0.2802, 0.6242, 0.6472], ["Ti", 0.3517, 0.8844, 0.3839], ["Ti", 0.9647, 0.8628, 0.684], ["O", 0.2222, 0.9635, 0.5901], ["Ti", 0.8089, 0.3647, 0.4402], ["O", 0.0297, 0.7195, 0.711], ["O", 0.8175, 0.8048, 0.7262], ["O", 0.6206, 0.9398, 0.3712], ["O", 0.3409, 0.3934, 0.3428], ["O", 0.8313, 0.881, 0.3359], ["O", 0.9449, 0.3279, 0.7782], ["O", 0.4505, 0.585, 0.4377], ["O", 0.6814, 0.7992, 0.44], ["O", 0.6589, 0.3086, 0.8238], ["Ti", 0.8846, 0.3548, 0.6211], ["O", 0.8293, 0.6343, 0.3185], ["H", 0.3413, 0.684, 0.3035], ["H", 0.6652, 0.81, 0.2675], ["H", 0.7572, 0.5479, 0.3047], ["H", 0.3308, 0.5453, 0.3245], ["H", 0.8574, 0.5073, 0.9163], ["H", 0.0639, 0.3748, 0.8732], ["H", 0.1367, 0.2884, 0.8819], ["H", 0.7809, 0.005, 0.8878]]}, "definitions": "The barrier for holes is the channel's valence edge less the insulator's, and that for electrons is the insulator's conduction edge less the channel's. By our own rule, the glass's valence edge passes over one filled level for every 20 anions, which in oxides usually puts it 0.2 to 0.7 eV under the highest, and with nitrogen can put it further. Its conduction edge passes over up to as many empty levels that are spread over fewer than ten atoms.", "run_times": ["r²SCAN and HSE06 on the channel in our DFT code, 2 runs (3 to 12 atoms): 10 to 58 s each on 16 vCPUs (AMD EPYC).", "melt, quench and vibrations of the glass with PET-MAD, 6 runs (107 atoms): 2,342 to 2,543 s each on 4 vCPUs (AMD EPYC).", "r²SCAN relaxation of the glass in our DFT code, 6 runs (107 atoms): 296 to 766 s each on 16 vCPUs (AMD EPYC).", "levels of the glass in our DFT code, once with HSE06 and twice with dielectric-dependent PBE0, 6 runs (107 atoms): 340 to 568 s each on 16 vCPUs (AMD EPYC, Intel Xeon).", "melt and quench of the film with PET-MAD, 16 runs (134 atoms): 2,154 to 2,543 s each on 4 vCPUs (AMD EPYC, Intel Xeon).", "relaxation of the sheet on the film with PET-MAD and D3, 16 runs (170 atoms): 380 to 1,174 s each on 4 vCPUs (AMD EPYC, Intel Xeon).", "r²SCAN+rVV10 relaxation of the stack in our DFT code, 16 runs (170 atoms): 89 to 233 s each on 16 vCPUs (AMD EPYC, Intel Xeon)."]}